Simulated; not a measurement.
{"formula": "Li2YUF8", "space_group": "I-4", "property": "band gap", "method": {"name": "HSE06, without phonons or spin–orbit coupling", "program": "dft", "known_error": "We have no test on such magnets, and in our tests on four magnetic dioxides of actinides HSE06 missed the measured gap by 0.3 eV on average."}, "notes": ["Spin–orbit coupling, which is left out, splits a partly filled f shell, and may change this gap markedly.", "Coordinates of k are in the reciprocal axes of the conventional cell.", "The remaining notes are on the crystal's structure and ground state.", "The ground state's moments on uranium are the spins alone, without the orbital moments that spin–orbit coupling brings. The real moments on uranium, and their order, may be quite different, or they may vanish.", "r²SCAN+U can choose the wrong magnetic order, or give one to a crystal that really has none."], "caution": "Some of these results are doubtful; see the notes after them.", "values": {"band_gap_eV": 3.2, "gap_type": "direct", "valence_top_at": "Γ", "conduction_bottom_at": "Γ", "least_direct_gap_eV": 3.2, "band_gap_with_spin_orbit_eV": null, "sizes_of_the_largest_moments_within_atomic_spheres_μB": {"U": 2.53}}, "structure": {"cell": {"a": 5.241, "c": 11.182}, "sites": [["Li", "2a", 0, 0, 0], ["Li", "2c", 0, 0.5, 0.25], ["Y", "2b", 0, 0, 0.5], ["U", "2d", 0, 0.5, 0.75], ["F", "8g", 0.146, 0.2237, 0.336], ["F", "8g", 0.1697, 0.7238, 0.9248]], "relaxed_in": "r²SCAN+U (U = 1 eV on uranium)", "starting_structure": "a calculated one from the Alexandria database"}, "ground_state": {"method": "r²SCAN+U", "program": "dft", "energy_above_hull_meV_per_atom": 35, "band_gap_eV": 2.44, "band_gap_with_spin_orbit_eV": 2.16, "magnetic_order": "ferromagnetic", "kind_of_order_is_decided_in_this_method": false}, "notes_on_the_results": {"notes": ["Both edges belong to the majority spin.", "The valence bands are as high at the zone-boundary point k = (0.5, 0, 0.5), to within 0.01 eV.", "HSE06's state is the lower of two that were found with the d or f orbitals filled differently, by 77 meV per atom.", "HSE06 with spin–orbit coupling isn't set up here for magnets. The change that the coupling makes in r²SCAN+U would leave a gap of 2.92 eV, but what it does to this partly filled shell there needn't hold in HSE06.", "The remaining notes are on the crystal's structure and ground state.", "The magnetic order is undecided, since the lowest states are too close to rank with confidence.", "The gap depends on the order: in r²SCAN+U and on the same k-points, another state, with opposed spins and no net moment, has a gap that is 0.08 eV wider."]}, "run_times": {"this_property": ["HSE06 single point, 2 runs (12 atoms, 4×4×4 k-mesh, spin-polarised): 80 s to 4.2 min each on 16 vCPUs (Intel Xeon).", "PBEsol+U single point, 2 runs (12 atoms, 16 k-points, spin-polarised): 9 to 10 s each on 4 vCPUs (Intel Xeon).", "PBEsol+U search for the lowest filling of the orbitals (12 atoms, 16 k-points, spin-polarised, light settings): 46 s on 4 vCPUs (Intel Xeon).", "Together these used 93 vCPU-minutes."]}}